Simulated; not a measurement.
{"formula": "K2PtBr4", "space_group": "P4/mmm", "property": "lattice thermal conductivity", "of": {"temperature_K": 600}, "method": {"name": "the phonons' Boltzmann equation with three-phonon, four-phonon and isotope scattering, and wave-like tunnelling between branches, on forces from r²SCAN+rVV10", "program": "The DFT code, phono3py 4.13 and FourPhonon 1.3, with our own scripts for the force constants", "known_error": "In our tests near 300 K, some in PBEsol, crystals that were too anharmonic for this method or had imaginary modes came out at 0.3 to 4 times the measured value."}, "notes": ["The crystal is taken as perfectly ordered, and any mixing of its elements on one kind of site, as in a solid solution, would usually lower the conductivity, and greatly if their masses differ widely.", "Wavevectors q are in the reciprocal axes of the conventional cell.", "The values leave out spin–orbit coupling.", "The remaining notes are on the crystal's structure and ground state.", "In our tests on compounds of Rh, Ir, Pd, Pt or Au with oxygen or a halogen, the gap in r²SCAN+rVV10 was typically 30 to 50% narrower than HSE06's, which may itself be too wide.", "With spin–orbit coupling a gap in r²SCAN+rVV10 is usually too narrow, so it needn't be nearer the real one than the gap without."], "caution": "Some of these results are doubtful; see the notes after them.", "values": {"conductivity_W_per_m_K": null}, "structure": {"cell": {"a": 7.329, "c": 4.235}, "sites": [["K", "2e", 0, 0.5, 0.5], ["Pt", "1a", 0, 0, 0], ["Br", "4j", 0.2364, 0.2364, 0]], "relaxed_in": "r²SCAN+rVV10", "starting_structure": "a calculated one from the Materials Project"}, "ground_state": {"method": "r²SCAN+rVV10", "program": "dft", "energy_above_hull_meV_per_atom": 36, "magnetic_order": "none"}, "notes_on_the_results": {"notes": ["The conductivity isn't settled, since in displacements as large as thermal motion's at 600 K the cubic forces are 35.4% of the harmonic ones, and we trust force constants of the lattice at rest only up to 30%. The fitted force constants give no imaginary phonon.", "Its phonons' widths are on average 15.5% of their frequencies, counting none as over 100%, where we trust this perturbation theory only up to 8%. The solution itself came to 0.36 W/(m K), as a mean over directions. That and the figures below may be far off, and count as no values. In our tests, crystals that were too anharmonic mostly came out at 0.4 to 0.9 times their measured conductivities, but CuI at 4 times. The force constants were fitted to the forces in 98 randomly displaced supercells, with Born charges found by perturbation theory with r²SCAN.", "By direction, the solution came to 0.39 W/(m K) in the plane of a and b, and 0.29 along c.", "The heat capacity is 1.26 MJ/(m³ K). In displacements as large as classical thermal motion's, the cubic forces are 35% of the harmonic ones. The strongest bonds set that figure, which says little of a loosely held atom. Over all the modes, most of which carry little heat, the phonons' widths are on average 15.5% of their frequencies. Four-phonon collisions make 24% of the scattering of those that carry the heat.", "Half of the heat is carried by phonons below 27 cm⁻¹, and nine tenths below 83, in a spectrum that reaches 233 and whose widest gap runs from 156 to 185. Half is carried by free paths of over 4.5 nm, in modes that hold 1.5% of the heat capacity. Half is carried by phonons that are faster than 1.3 km/s, and half by those that live longer than 3.1 ps. These medians follow whichever modes still carry the heat, so more scattering can raise them.", "By frequency, in steps of 20 cm⁻¹ from zero, the shares of the heat are 38, 38, 11, 3, 3 and 3%, with 4% above 120. By branch, counted from the lowest at each wavevector, the first 6 carry 19, 31, 29, 5, 3 and 2%, and the other 15 together 11%.", "These are the 8 modes with the largest shares of the heat on this mesh of 1,377 wavevectors, each with its number of equivalent wavevectors, its frequency, speed and lifetime, and their joint share: branch 3 at q = (1/9, 0, 0), ×4, 14 cm⁻¹, 2.7 km/s, 16 ps, 4.7%; branch 3 at q = (0, 0, 1/17), ×2, 11 cm⁻¹, 2.3 km/s, 39 ps, 3.6%; branch 2 at q = (1/9, 0, 1/17), ×8, 10 cm⁻¹, 1.5 km/s, 25 ps, 3.6%; branch 3 at q = (1/9, 0, 1/17), ×8, 17 cm⁻¹, 2.4 km/s, 7.3 ps, 2.9%; branch 2 at q = (1/9, 1/9, 0), ×4, 13 cm⁻¹, 1.7 km/s, 16 ps, 1.6%; branch 2 at q = (1/9, 1/9, 1/17), ×8, 14 cm⁻¹, 1.7 km/s, 9.7 ps, 1.6%; branch 3 at q = (1/9, 1/9, 0), ×4, 17 cm⁻¹, 2.3 km/s, 8.6 ps, 1.6%; branch 2 at q = (2/9, 1/9, 1/17), ×16, 18 cm⁻¹, 1.7 km/s, 5.4 ps, 1.5%. The modes nearest Γ also stand for the longer waves that the mesh misses, so their shares, and those of the lowest frequencies, depend on the mesh. The four-phonon rates are sampled at random, so the lifetime and share of a mode that is scattered mostly that way can be far off.", "It would be 30% higher without four-phonon scattering, the same with one isotope of each element, and the same by relaxation times, which treat every collision as resisting the flow. Tunnelling between modes gives 31% of it, or 0.11 W/(m K), which is left out of the shares of the heat above. Our own correction for the longest sound waves, which phono3py's mesh samples poorly, gives 7% of the conductivity. In grains of 100 nm, whose walls scatter every phonon, it is 0.33 W/(m K), or 92% as much. That includes 0.11 W/(m K) of tunnelling, which was calculated again with the walls' scattering added to the modes' widths. Of the heat in those grains, tunnelling aside, half is carried below 28 cm⁻¹ and nine tenths below 90, and the lowest three branches carry 76%. With tunnelling, the conductivity within such a grain is 0.37 W/(m K) along a, 0.37 along b and 0.26 along c. Tunnelling isn't calculated again for the mean values without four-phonon scattering and with one isotope of each element, but is held at 0.11 W/(m K).", "By the fitted force constants, the lowest optical mode at Γ is 56 cm⁻¹, moving the atoms mostly along c, with 100% of its kinetic energy on Br; and the lowest mode of the waves that double the cell, at X, is 22 cm⁻¹, moving the atoms mostly perpendicular to c, with 55% of its kinetic energy on Br and 40% on Pt. Under 40 cm⁻¹ the fit can be off by tens of cm⁻¹, and can hide a weak instability. A mode can be low because its atoms are heavy, so these shares needn't show which atom is held most loosely.", "At 600 K its phonons are strongly damped. Heat then also shifts their frequencies, which is left out, and can change the value by a third or more.", "A separate calculation of its harmonic spectrum, by frozen waves, found no imaginary mode at its own wavevectors."]}, "run_times": {"this_property": ["Drawing of randomly displaced supercells: 1 s on 4 vCPUs (AMD EPYC).", "r²SCAN+rVV10 single point, 76 runs: from 7 s (28 atoms, 2×2×2 k-mesh) to 16 s (35 atoms, 12 k-points) on 16 vCPUs, summing to 12 min.", "r²SCAN+rVV10 single point, 26 runs: from 11 s (21 atoms, 2×2×2 k-mesh) to 22 s (35 atoms, 4 k-points) on 4 vCPUs (AMD EPYC), summing to 6.8 min.", "r²SCAN DFPT permittivity and Born charges with their ground state (7 atoms, 72 k-points, further k-points of its own for the field's response): 30 s on 4 vCPUs (AMD EPYC).", "phono3py and FourPhonon, phonon Boltzmann transport with three-phonon scattering and randomly sampled four-phonon processes, after a fit of force constants to given forces (7 atoms, 1,377 three-phonon q-points): 3.0 min on 16 vCPUs (AMD EPYC).", "Together these used 4.6 vCPU-hours."]}}